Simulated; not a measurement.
{"formula": "SmSnF7", "space_group": "P2_1/c", "property": "electronic permittivity and Born charges", "method": {"name": "HSE06 perturbation theory, with the ions held, on the structure from r²SCAN", "program": "our DFT code", "known_error": "In our tests of HSE06 on 19 crystals without moments, the electronic permittivity was typically 2% from the measured one, and at worst 35% too low, but no tested crystal had 4f in the core."}, "notes": ["The indices and the reflectance, at normal incidence, hold well below the gap and above the vibrations, and the polarisability is by Clausius and Mossotti's relation. A single permittivity is a mean over directions, and the single index and the reflectance follow from the mean electronic permittivity. The principal indices are listed lowest first, and the birefringence is their spread.", "Tensors have x along a and y in the plane of a and b, and a Born tensor is that of the atom at its site's listed position, with a row for each direction of the field. An element's sites are numbered in the structure's order.", "The structure's stability wasn't tested in HSE06.", "The values leave out spin–orbit coupling.", "The remaining notes are on the crystal's structure and ground state.", "Sm is calculated as trivalent, with its 4f electrons held in the core, so their moment and levels are left out. Its PAW file is pslibrary's, regenerated with an added f projector that was set by agreement with VASP.", "Sm's empty 4f level may really lie below the conduction band, and narrow the gap.", "The gap in r²SCAN is usually too narrow, unless a real 4f level lies inside it.", "The ground state's values with spin–orbit coupling are our DFT code's without it, plus the changes that VASP finds in r²SCAN, since our DFT code can't add it with our PAW files that hold 4f electrons in the core."], "caution": "The crystal's structure or ground state is in some doubt; see the notes after the results.", "values": {"electronic_permittivity": 2.12, "refractive_index": 1.46, "principal_refractive_indices": [1.455, 1.455, 1.46], "birefringence": 0.005, "reflectance_below_the_gap": 0.035, "electronic_polarisability_Å3_per_formula_unit": 8.89, "electronic_permittivity_tensor": [[2.13, 0, 0.01], [0, 2.12, 0], [0.01, 0, 2.12]], "born_charges_e": [{"site": "Sm", "mean": 3.92, "tensor": [[3.98, 0.15, 0.08], [-0.06, 3.91, 0.05], [0.02, 0.02, 3.86]]}, {"site": "Sn", "mean": 3.94, "tensor": [[3.88, -0.06, -0.02], [0.06, 3.9, -0.1], [0.05, 0.12, 4.04]]}, {"site": "F1", "mean": -1.04, "tensor": [[-1.09, -0.01, -0.42], [0.03, -0.68, 0.03], [-0.44, 0.01, -1.34]]}, {"site": "F2", "mean": -1.21, "tensor": [[-1.49, 0.64, -0.07], [0.69, -1.41, 0.06], [-0.04, 0.03, -0.74]]}, {"site": "F3", "mean": -1.15, "tensor": [[-1.01, -0.45, 0.39], [-0.44, -1.28, 0.51], [0.39, 0.51, -1.15]]}, {"site": "F4", "mean": -1.12, "tensor": [[-0.99, 0.41, 0.35], [0.4, -1.28, -0.5], [0.33, -0.48, -1.09]]}, {"site": "F5", "mean": -1.1, "tensor": [[-0.72, -0.18, 0.14], [-0.19, -1.27, 0.56], [0.14, 0.55, -1.3]]}, {"site": "F6", "mean": -1.08, "tensor": [[-0.77, 0.17, 0.17], [0.19, -1.23, -0.56], [0.16, -0.55, -1.26]]}, {"site": "F7", "mean": -1.16, "tensor": [[-1.8, -0.02, -0.62], [0, -0.66, -0.01], [-0.61, 0, -1.02]]}]}, "structure": {"cell": {"a": 9.046, "b": 5.63, "c": 12.172, "beta": 117.96}, "sites": [["Sm", "4e", 0.1877, 0.2413, 0.265], ["Sn", "4e", 0.2726, 0.7445, 0.0425], ["F", "4e", 0.027, 0.7394, 0.9464], ["F", "4e", 0.035, 0.5935, 0.7316], ["F", "4e", 0.2572, 0.5483, 0.1713], ["F", "4e", 0.2708, 0.0255, 0.1382], ["F", "4e", 0.2814, 0.0487, 0.4563], ["F", "4e", 0.2893, 0.5515, 0.4175], ["F", "4e", 0.4822, 0.231, 0.3611]], "relaxed_in": "r²SCAN", "starting_structure": "a calculated one from the Materials Project"}, "ground_state": {"method": "r²SCAN", "program": "our DFT code", "energy_above_hull_meV_per_atom": 0, "magnetic_order_without_4f_moments": "none"}, "notes_on_the_results": {"notes": ["The remaining notes are on the crystal's structure and ground state.", "Learned potentials relaxed some other structures of this formula and put them higher, and DFT didn't calculate them, so one may still be lower."]}, "run_times": {"this_property": ["Our DFT code, HSE06 single point (36 atoms, 9 k-points): 3.0 min on 16 vCPUs (Intel Xeon).", "Our DFT code, HSE06 DFPT permittivity and Born charges with their ground state (36 atoms, 9 k-points): 8.0 min on 32 vCPUs (Intel Xeon).", "Together these used 5.1 vCPU-hours."]}}